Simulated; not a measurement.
{"formula": "CuGaCOCl4", "space_group": "P-1", "property": "orbital make-up of the electronic states", "method": {"name": "r²SCAN+rVV10, with Löwdin's projections of the states", "program": "our DFT code", "known_error": "In our tests on 61 crystals, our DFT code and VASP agreed within 0.05 eV on a centre and 1 point on a share nine times in ten, but another choice of orbitals often changes a share by 10 to 60% of itself, and typically moves a centre by 0.1 eV, or by 0.3 for an early metal's d and 0.7 for a metal's p."}, "notes": ["Our DFT code projects the states on free atoms' orbitals, made orthogonal by Löwdin's method, and our own script averages over energy, so counts and shares are approximate.", "A shell's centre is the mean energy of the middle 80% of its filled states, over all its element's atoms, and its marks are the means around their 10% and 90% points. Its count includes its share of the bonds, so a formally empty shell has one too.", "What a shell has below the lowest energy that is counted, as in the 2s bands of N, O and F, is left out, so its count can be short.", "Energies are from the valence-band top, and states are counted down to −12 eV, or −17 for Ga 4s. A shell may have gaps between its marks, so its centre is a mean and needn't be a level. Weight in a distant band can pull a mark far out, and the centre too.", "The shares of the highest filled and the lowest empty state are means over any states that are degenerate with them. Those within 0.3 eV can differ, since a flatter band nearby can outweigh that state.", "The rest of the states lies in shells that aren't named, such as most elements' outer s, or in no orbital, as between the atoms. Most metals' empty p shells aren't projected on, so their neighbours' counts and shares take in part of that weight.", "The remaining notes are on the crystal's structure and ground state.", "r²SCAN binds monovalent Cu in halides too weakly against divalent Cu and the metal, by 0.3 to 0.5 eV for each Cu atom in our tests against measurement. So it makes the real CuCl, CuBr and CuI unstable, and halides with less Cu too stable.", "r²SCAN+rVV10 puts Cu's and Ag's filled d levels too high, so such a compound's gap is typically 1 to 2 eV too narrow, and can close."], "caution": "The crystal's structure or ground state is in some doubt; see the notes after the results.", "structure": {"cell": {"a": 6.909, "b": 6.66, "c": 8.466, "alpha": 69.74, "beta": 84.82, "gamma": 86.34}, "sites": [["Cu", "2i", 0.2426, 0.0258, 0.2264], ["Ga", "2i", 0.2497, 0.2183, 0.761], ["C", "2i", 0.2639, 0.2937, 0.2271], ["O", "2i", 0.2852, 0.4559, 0.237], ["Cl", "2i", 0.017, 0.1828, 0.6112], ["Cl", "2i", 0.2118, 0.5053, 0.8215], ["Cl", "2i", 0.2561, 0.9245, 0.9883], ["Cl", "2i", 0.4794, 0.7903, 0.3949]], "relaxed_in": "r²SCAN+rVV10", "starting_structure": "a calculated one from the Materials Cloud three-dimensional crystals database, as copied in the data set Massive Atomic Diversity"}, "values": {"filled_shells": {"Cu 3d": {"electrons_per_atom": 9.7, "centre_eV": -0.87, "lower_mark_eV": -3.3, "upper_mark_eV": -0.1}, "Ga 4s": {"electrons_per_atom": 0.9, "centre_eV": -8.86, "lower_mark_eV": -15.8, "upper_mark_eV": -5.8}, "Ga 4p": {"electrons_per_atom": 0.9, "centre_eV": -3.87, "lower_mark_eV": -4.6, "upper_mark_eV": -2.3}, "C 2p": {"electrons_per_atom": 2.1, "centre_eV": -5.88, "lower_mark_eV": -6.6, "upper_mark_eV": -3.4}, "O 2p": {"electrons_per_atom": 4.3, "centre_eV": -6.29, "lower_mark_eV": -8.8, "upper_mark_eV": -4.5}, "Cl 3p": {"electrons_per_atom": 5.4, "centre_eV": -2.78, "lower_mark_eV": -4.8, "upper_mark_eV": -1.3}}, "shares_within_0.3_eV_of_the_valence_band_top_percent": {"Cu 3d": 70, "Cl 3p": 18, "C 2p": 3, "O 2p": 1, "the rest": 8}, "shares_within_0.3_eV_of_the_conduction_band_bottom_percent": {"C 2p": 38, "Ga 4s": 17, "O 2p": 15, "Cl 3p": 12, "Cu 3d": 4, "Ga 4p": 2, "the rest": 13}, "shares_of_the_highest_filled_state_percent": {"Cu 3d": 67, "Cl 3p": 18, "C 2p": 3, "O 2p": 1, "the rest": 11}, "shares_of_the_lowest_empty_state_percent": {"Ga 4s": 40, "Cl 3p": 25, "C 2p": 9, "O 2p": 3, "Cu 3d": 1, "Ga 4p": 1, "the rest": 21}}, "ground_state": {"method": "r²SCAN+rVV10", "program": "our DFT code", "energy_above_hull_meV_per_atom": 75, "magnetic_order": "none"}, "notes_on_the_results": {"notes": ["The remaining notes are on the crystal's structure and ground state.", "The crystal's relaxation moved far from the starting structure."]}, "run_times": {"this_property": ["Our DFT code, r²SCAN+rVV10 single point with density of states (16 atoms, 4×4×4 k-mesh, 504-point k-mesh for the density of states): 69 s on 16 vCPUs (AMD EPYC)."]}}